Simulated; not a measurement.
{"title": "Ga(CH₃)₃(g) → Ga(CH₃)₂* + CH₃*, at whichever two nearby dimer atoms give the lowest path (bare Si and bare Si) on Si(001)-2×1", "sort": "dissociative adsorption", "process": "epitaxy on Si from the vapour, or its doping, pretreatment or contamination", "equation": "Ga(CH₃)₃(g) → Ga(CH₃)₂* + CH₃*", "surface": "Si(001)-2×1: rows of dimers, eight to a cell. It is clean. The site is whichever two nearby dimer atoms give the lowest path (Si and Si), which are bare. In the equation, * marks a group on the surface.", "molecules": ["trimethylgallium"], "series": [{"series": "dissociative adsorption, as the reaction changes (crystal: Si; face: (001)-2×1; cover of the other sites: none; at whichever two nearby dimer atoms give the lowest path (bare Si and bare Si))", "what_changes": "the reaction", "here": "Ga(CH₃)₃(g) → Ga(CH₃)₂* + CH₃*"}, {"series": "dissociative adsorption, as the crystal changes (reaction: Ga(CH₃)₃(g) → Ga(CH₃)₂* + CH₃*; face: (001)-2×1; cover of the other sites: none; site: whichever two nearby dimer atoms give the lowest path)", "what_changes": "the crystal", "here": "Si, at whichever two nearby dimer atoms give the lowest path (bare Si and bare Si)"}], "method": {"slab": "The slab has 7 atomic layers, and was built at the bulk's r²SCAN+rVV10 lattice constants. Its lowest two layers are held, as is the underside's ending of H. The top's reconstruction and cover were chosen, and weren't tested against others. For this record DFT relaxed all but the 64 held atoms of the slab's 144 (Si₁₁₂H₃₂), in a periodic cell of 15.37 by 15.37 Å at 90° (2.36 nm²) that is 27.5 Å high.", "dft": "Plane-wave PAW DFT in our DFT code, with a cutoff of 510 eV (around which the plane waves fade out), the single k-point (0.25, 0.25), Gaussian smearing of 0.02 eV and a dipole correction. Each gas is one molecule in a box, at the same cutoff. Structures were converged on r²SCAN+rVV10's own forces, to 0.03 eV/Å unless a doubt says otherwise, by our optimiser, in which a learned potential only chooses the next point. Each energy is then a single point with a search for lower electronic states, magnetic ones included. The values in HSE06-D3(BJ), rev-vdW-DF2 and RPBE are such single points on r²SCAN+rVV10's structures, and not those methods' own minima or saddles. RPBE has no dispersion term, so can put a state that dispersion binds, as it does a large adsorbed molecule, far too high.", "search": "Paths were searched with the potential PET-MAD (PET-MAD-S 1.6, learned from r²SCAN without spin), with D3(BJ) added. From 10 choices of reacting atoms it relaxed 80 poses with the bonds half made, tried to climb from 16 of them to saddles, and drove the bonds from 10 other starts, and found 6 paths, repeats included. The choices were of these sorts: the two halves go to the two atoms of one dimer; the two halves go to neighbouring atoms of two dimers in one row; the two halves go to facing atoms of two dimer rows; the two halves go to opposite ends of two neighbouring dimers. One of the lowest paths was then tried in DFT. A lower path, or another reaction altogether, may exist. Any barrier between the gas and the path's start wasn't searched for in DFT.", "zero_point_terms": "They are harmonic, from the vibrations of 19 atoms at and around the reacting bonds, with all the others held. Each is for r²SCAN+rVV10's own states, and needn't suit a method whose value is between others."}, "known_errors": ["This sort of step missed our check against measurements. Against 3 measured activation energies of hydrides' and HCl's sticking on Si(001) and Ge(001), with zero-point terms added and the lowest of our mechanisms for each, r²SCAN+rVV10 was off by 0.33 eV on average (98% of their mean size), and too low in each. On the same structures the error was 0.26 eV (77%) in HSE06-D3(BJ), 0.21 eV (62%) in rev-vdW-DF2, 0.19 eV (57%) in RPBE. An apparent activation energy of sticking is only a rough measure of the saddle's energy from the gas.", "In 94 random steps of this kind, a second search with two to four times the tries found a path more than 0.1 eV lower, or one with no barrier, in 6, where barriers averaged 1.0 eV. Six slower ones hadn't ended, and neither search can find a mechanism that wasn't among its routes.", "On our structures, mostly of non-metals, VASP's single points repeated 133 of r²SCAN+rVV10's barriers to 0.008 eV on average (1% of their mean size), and 159 reaction energies to 0.012 eV (1%). A finer k-mesh moved such values by under 0.01 eV on average (under 1%), and by 0.17 eV at most.", "Energies are electronic ones, extrapolated to no smearing, with no zero-point, thermal or entropy terms and no spin–orbit coupling. They hold for this slab and coverage, and the slab's size wasn't varied for this case."], "reacting_bonds": {"site_and_mechanism": "the two halves go to the two atoms of one dimer", "bonds_to_form": ["Ga145–Si11", "C146–Si12"], "bonds_to_break": ["Ga145–C146"]}, "outcome": "No barrier was found along this path. DFT followed it downhill to the reacted state. It starts 0.35 eV below the reactants apart, with the gas's nearest atom 3.4 Å from one of the surface's. The gas can also stay whole, as the adsorbed complex, and the barrier from that is unknown.", "values": [{"quantity": "barrier from the path's start to its end", "definition": "No saddle was found, in r²SCAN+rVV10. The other methods didn't test that.", "eV": {"r²SCAN+rVV10": 0.0}}, {"quantity": "adsorption energy", "definition": "The energy of the adsorbed complex less that of the reactants apart. It's negative where the gas binds, before it reacts. Only places near the reacting sites were searched.", "eV": {"r²SCAN+rVV10": -0.52, "HSE06-D3(BJ)": -0.55, "rev-vdW-DF2": -0.48, "RPBE": 0.21}, "agreement": "The slab's 3 methods with dispersion agree on the sign, and span 0.07 eV, or 13% of r²SCAN+rVV10's value. RPBE, without dispersion, has the opposite sign to r²SCAN+rVV10.", "zero_point_term_to_add_eV": {"r²SCAN+rVV10": 0.02}}, {"quantity": "reaction energy", "definition": "The energy of the path's end less that of the reactants apart. It's negative where the step releases energy. The product is the minimum in which this path ends, and may not be the lowest.", "eV": {"r²SCAN+rVV10": -2.86, "HSE06-D3(BJ)": -2.98, "rev-vdW-DF2": -2.64, "RPBE": -1.94}, "agreement": "The slab's 3 methods with dispersion agree on the sign, and span 0.34 eV, or 12% of r²SCAN+rVV10's value. RPBE, without dispersion, has the same sign as r²SCAN+rVV10.", "zero_point_term_to_add_eV": {"r²SCAN+rVV10": 0.07}}], "notes": ["A separate search over sites and conformers found no product of this equation alone that lies more than 0.05 eV below this path's.", "HSE06-D3(BJ)'s values are less sure, since the program warned of the surface before the step, the path's end and the adsorbed complex (dispersion reference change)."], "states": {"about": "All of these are r²SCAN+rVV10's, unless a key names another method. An atom's number is its place in the cell, and a bonded neighbour is any atom within about 1.3 times the sum of the covalent radii, which at a saddle can be a mere contact. Energies count from the surface before the step, with any arriving gas far away. Bader's charges are left out where their basins were doubtful, and on a slab with covalent bonds between like atoms, where their signs can mislead. Löwdin's are on another scale, and are too positive by the electrons that their orbitals miss, as their mean shows. A slab's gap and edges are those of the whole thin slab at its k-points, surface states and underside included, so they aren't the material's own. Those points omit Γ, so they can overstate even the slab's gap, and serve only to compare states. Where a molecule has no bound empty level, its LUMO is a state of its box. The dipole is the whole cell's, and is positive where its positive end is on top.", "in_order": [{"state": "the surface before the step", "is": "a minimum", "bonded_neighbours_Å": {"Si11": "Si12 2.34, Si23 2.39, Si27 2.39", "Si12": "Si24 2.33, Si28 2.33, Si11 2.34"}, "loewdin_charges_e": {"Si11": -0.12, "Si12": 0.24, "mean of all atoms": 0.04}, "gap_eV": {"r²SCAN+rVV10": 0.58, "HSE06-D3(BJ)": 0.96}, "band_edges_from_the_vacuum_eV": {"r²SCAN+rVV10": {"highest_filled": -5.34, "lowest_empty": -4.76}, "HSE06-D3(BJ)": {"highest_filled": -5.51, "lowest_empty": -4.55}}, "dipole_e_Å": -0.33}, {"state": "the arriving gas", "is": "a molecule of GaC₃H₉", "lengths_Å": {"Ga145–C146": 1.96}, "bonded_neighbours_Å": {"Ga145": "C150 1.96, C146 1.96, C154 1.96", "C146": "H148 1.09, H149 1.09, H147 1.09, Ga145 1.96"}, "loewdin_charges_e": {"Ga145": 0.96, "C146": -0.8, "mean of all atoms": 0.03}, "homo_lumo_gap_eV": {"r²SCAN+rVV10": 5.45, "HSE06-D3(BJ)": 6.18}}, {"state": "the adsorbed complex", "is": "a minimum off the path, the lowest that was found with the gas whole, which may lie at another site", "energy_eV": -0.52, "lengths_Å": {"Ga145–C146": 1.98, "Ga145–Si15": 2.63, "H153–Si14": 2.97}, "bonded_neighbours_Å": {"Si14": "Si13 2.33, Si30 2.38, Si26 2.38", "Si15": "Si16 2.31, Si27 2.38, Si31 2.38, Ga145 2.63", "Ga145": "C146 1.98, C154 1.99, C150 1.99, Si15 2.63", "C146": "H149 1.09, H148 1.09, H147 1.09, Ga145 1.98", "H153": "C150 1.09"}, "loewdin_charges_e": {"Si14": -0.09, "Si15": -0.02, "Ga145": 0.66, "C146": -0.77, "H153": 0.17, "mean of all atoms": 0.04}, "gap_eV": {"r²SCAN+rVV10": 0.55, "HSE06-D3(BJ)": 0.93}, "dipole_e_Å": -0.66, "other_bonds_since_the_reactants": "Si15–Ga145 formed"}, {"state": "the path's start", "is": "no minimum, but the point from which DFT's free relaxation began, as the potential's search placed it", "energy_eV": -0.35, "lengths_Å": {"Ga145–Si11": 3.95, "C146–Si12": 3.72, "Ga145–C146": 1.97}}, {"state": "the path's end", "is": "a minimum", "energy_eV": -2.86, "lengths_Å": {"Ga145–Si11": 2.41, "C146–Si12": 1.88, "Ga145–C146": 4.51}, "bonded_neighbours_Å": {"Si11": "Si27 2.36, Si23 2.37, Si12 2.43, Ga145 2.41", "Si12": "C146 1.88, Si24 2.37, Si28 2.37, Si11 2.43", "Ga145": "C154 1.96, C150 1.96, Si11 2.41", "C146": "H149 1.09, H147 1.09, H148 1.09, Si12 1.88"}, "loewdin_charges_e": {"Si11": -0.07, "Si12": 0.39, "Ga145": 0.69, "C146": -0.72, "mean of all atoms": 0.04}, "gap_eV": {"r²SCAN+rVV10": 0.63, "HSE06-D3(BJ)": 1.01}, "dipole_e_Å": 0.07}]}, "structures": {"about": "Positions in Å of the reacting groups and the atoms that hold them, with the vacuum along +z. The slab is periodic in its plane, so two bonded atoms may be printed a cell apart. The minima and saddles are r²SCAN+rVV10's.", "the path's start": "Si11 8.34 7.69 15.30; Si12 10.57 7.69 14.57; Si23 7.80 5.88 13.83; Si24 11.44 5.66 13.81; Si27 7.80 9.50 13.83; Si28 11.43 9.72 13.81; Ga145 10.12 7.86 18.83; C146 11.93 7.91 18.04; H147 12.21 6.99 17.52; H148 12.10 8.77 17.38; H149 12.62 8.02 18.88; C150 9.34 6.14 19.35; H151 9.66 5.93 20.38; H152 8.25 6.16 19.35; H153 9.69 5.31 18.73; C154 9.31 9.56 19.39; H155 8.93 10.11 18.53; H156 8.50 9.42 20.09; H157 10.07 10.19 19.85", "the path's end": "Si11 8.44 7.69 15.05; Si12 10.87 7.68 15.03; Si23 7.81 5.82 13.74; Si24 11.40 5.73 13.80; Si27 7.80 9.55 13.75; Si28 11.40 9.64 13.80; Ga145 7.08 7.52 17.02; C146 11.58 7.68 16.77; H147 11.25 6.80 17.33; H148 12.67 7.66 16.72; H149 11.28 8.58 17.31; C150 6.77 5.72 17.73; H151 6.49 5.74 18.78; H152 5.95 5.27 17.17; H153 7.65 5.08 17.61; C154 6.18 9.14 17.65; H155 5.48 9.48 16.88; H156 5.63 8.98 18.57; H157 6.91 9.94 17.79"}, "run_times": ["relaxations with the learned potential PET-MAD and D3(BJ) (144 atoms): 34 s on 8 vCPUs (AMD EPYC).", "r²SCAN+rVV10 relaxation in our DFT code, with the learned potential PET-MAD choosing the steps, 16 runs (144 to 157 atoms): 44 to 4,272 s each on 16 vCPUs (AMD EPYC, Intel Xeon, Intel Xeon 6975P-C).", "r²SCAN+rVV10 single point in our DFT code, with a search for lower electronic states, 18 runs (144 to 157 atoms): 110 to 1,569 s each on 16 vCPUs (AMD EPYC, Intel Xeon).", "search for the step's paths with the learned potential PET-MAD and D3(BJ) (157 atoms): 2,360 s on 16 vCPUs (Intel Xeon).", "r²SCAN+rVV10 relaxation of a molecule in our DFT code, with the learned potential PET-MAD choosing the steps (13 atoms): 19 s on 8 vCPUs (AMD EPYC).", "r²SCAN+rVV10 single point of a molecule in our DFT code, with a search for lower electronic states (13 atoms): 30 s on 8 vCPUs (AMD EPYC).", "r²SCAN+rVV10 search for saddles and their ends in our DFT code, with the learned potential PET-MAD choosing the steps (157 atoms): 552 s on 16 vCPUs (AMD EPYC).", "rev-vdW-DF2 single point of a molecule in our DFT code, with a search for lower electronic states (13 atoms): 15 s on 8 vCPUs (AMD EPYC).", "RPBE single point of a molecule in our DFT code, with a search for lower electronic states (13 atoms): 14 s on 8 vCPUs (AMD EPYC).", "HSE06-D3(BJ) single point of a molecule in our DFT code, with a search for lower electronic states (13 atoms): 25 s on 8 vCPUs (AMD EPYC).", "rev-vdW-DF2 single point in our DFT code, with a search for lower electronic states (144 atoms): 59 s on 16 vCPUs (AMD EPYC).", "RPBE single point in our DFT code, with a search for lower electronic states (144 atoms): 51 s on 16 vCPUs (AMD EPYC).", "HSE06-D3(BJ) single point in our DFT code, with a search for lower electronic states (144 atoms): 22 s on one H200.", "rev-vdW-DF2 single points on 2 structures in our DFT code, with a search for lower electronic states (157 atoms): 196 s on 16 vCPUs (AMD EPYC).", "RPBE single points on 2 structures in our DFT code, with a search for lower electronic states (157 atoms): 209 s on 16 vCPUs (Intel Xeon).", "HSE06-D3(BJ) single points on 2 structures in our DFT code, with a search for lower electronic states (157 atoms): 45 s on one H200.", "r²SCAN+rVV10 force constants by finite differences in our DFT code, 3 runs (144 to 157 atoms): 368 to 1,813 s each on 16 vCPUs (AMD EPYC).", "r²SCAN+rVV10 force constants by finite differences in our DFT code (13 atoms): 217 s on 8 vCPUs (AMD EPYC).", "search for the lowest product with the learned potential PET-MAD and D3(BJ) (157 atoms): 382 s on 16 vCPUs (Intel Xeon)."]}